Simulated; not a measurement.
{"formula": "MoRh5Ga4", "space_group": "P4/mmm", "property": "relaxed structure and formation energy", "method": {"name": "r²SCAN", "program": "dft", "known_error": "On alloys and other crystals with few anions or none in our tests, it missed measured formation enthalpies by 0.05 eV per atom and volumes by 1.5% on average. Its competing phases and elements may have used any of our builds. Put on one zero, their energies agreed within 0.13 meV per atom in nine of ten, but about one magnetic run in fifty ended in another state."}, "notes": ["A learned potential took the relaxation's first steps, and DFT finished it. No distortion of lower symmetry was looked for, except any that an order of spins or orbitals brings, so the crystal may be unstable against one.", "The hull is built from a list of measured and predicted phases of these elements, in the same method. Most of those were relaxed by a learned potential and then loosely by DFT, which in a few left the potential's cell as it was.", "In our tests the cohesive energies of 22 transition metals missed by 0.4 eV per atom on average, and a compound carries its elements' errors in proportion.", "The states at the Fermi level are averaged over about 0.1 eV.", "A label such as Rh1 counts that element's sites, in the structure's order.", "The formation energy is relative to bcc Mo, fcc Rh and α-Ga.", "Our list of phases has no other structure of this formula, so none was compared."], "values": {"formation_energy_eV_per_atom": -0.6, "energy_above_hull_meV_per_atom": 20, "cohesive_energy_eV_per_atom": 5.02, "band_gap_eV": 0.0, "states_at_fermi_level_per_eV_per_atom": 0.43, "unenhanced_sommerfeld_coefficient_mJ_per_K2_per_mol_of_atoms": 1.01, "density_g_per_cm3": 10.77, "volume_Å3_per_atom": 13.71, "magnetic_order": "none", "dimensions_of_bonding": 3, "is_polar": false, "nearest_neighbours_Å": {"Rh–Ga": 2.58, "Mo–Rh": 2.75}, "neighbours": {"Mo": "8 Rh at 2.75 Å and 4 Mo at 2.89 Å [cuboctahedron]", "Rh1": "8 Ga at 2.59 Å and 4 Rh at 2.89 Å", "Rh2": "4 Ga at 2.58 Å, 4 Mo at 2.75 Å and 4 Rh at 2.89 Å", "Rh3": "8 Ga (4 at 2.59 and 4 at 2.60 Å) and 4 Rh at 2.89 Å", "Ga1": "8 Rh (4 at 2.58 and 4 at 2.60 Å) and 4 Ga at 2.89 Å", "Ga2": "8 Rh at 2.59 Å and 4 Ga at 2.89 Å"}, "shortest_distances_of_other_pairs_Å": {"Mo–Ga": 3.42}, "lowest_mixture_of_other_formulas": [{"formula": "RhGa", "space_group": "Pm-3m", "share_of_atoms": 0.8, "formation_energy_eV_per_atom": -0.727, "structure_is_from": "the Materials Project"}, {"formula": "MoRh2", "space_group": "Pnma", "share_of_atoms": 0.15, "formation_energy_eV_per_atom": -0.256, "structure_is_from": "Alexandria"}, {"formula": "Mo", "share_of_atoms": 0.05}], "energy_above_that_mixture_meV_per_atom": 20}, "structure": {"cell": {"a": 2.893, "c": 16.377}, "sites": [["Mo", "1a", 0, 0, 0], ["Rh", "1d", 0.5, 0.5, 0.5], ["Rh", "2h", 0.5, 0.5, 0.1124], ["Rh", "2h", 0.5, 0.5, 0.3063], ["Ga", "2g", 0, 0, 0.2086], ["Ga", "2g", 0, 0, 0.4031]], "relaxed_in": "r²SCAN", "before_relaxation": {"source": "a calculated one from the Alexandria database", "space_group": "P4/mmm", "cell": {"a": 2.925, "c": 16.54}, "sites": [["Mo", "1a", 0, 0, 0], ["Rh", "1d", 0.5, 0.5, 0.5], ["Rh", "2h", 0.5, 0.5, 0.1118], ["Rh", "2h", 0.5, 0.5, 0.3058], ["Ga", "2g", 0, 0, 0.2086], ["Ga", "2g", 0, 0, 0.4027]]}}, "notes_on_the_results": {"notes": ["No lower state came from starting with parallel or opposed spins. The first, coarse run had moments, which died in the relaxation."]}, "run_times": {"relaxation_and_ground_state": ["The learned potential PET-MAD, first guess at the structure, which DFT may not use (10 atoms): 10 s on 4 vCPUs (AMD EPYC).", "r²SCAN single point, 6 runs (10 atoms): from 10 s (288 k-points, light settings) to 19 s (288 k-points, spin-polarised, light settings) on 4 vCPUs (AMD EPYC), summing to 92 s.", "r²SCAN single point, 4 runs (20 atoms, 144 k-points, spin-polarised, light settings): 11 to 20 s each on 16 vCPUs (AMD EPYC), summing to 61 s.", "r²SCAN relaxation, 2 runs (10 atoms, 324 k-points, spin-polarised, 5 steps): 13 s each on 16 vCPUs (AMD EPYC).", "r²SCAN single point with band energies (10 atoms, 392 k-points, bands at 175 k-points): 11 s on 16 vCPUs (AMD EPYC).", "Together these used 33 vCPU-minutes."]}}